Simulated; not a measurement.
{"formula": "BaAg2Sn2", "space_group": "C2/m", "property": "electric field gradients and quadrupole couplings", "method": {"name": "r²SCAN", "program": "dft", "known_error": "In our tests on 74 crystals, 83 quadrupole couplings of various elements lay typically 10% from the measured ones, and within 25% four times in five, though small ones can be far off."}, "notes": ["The gradients are for atoms at rest. Vzz is the tensor's principal value of largest size. A coupling is the size of eQVzz/h, for the isotope's tabulated quadrupole moment Q (Stone, IAEA, INDC(NDS)-0833, 2021).", "Spin–orbit coupling is left out, which can move the gradients at and beside Sn. In our tests it moved some heavy elements' by next to nothing, and Bi's in Bi₂Se₃ by over half."], "caution": "Some of these results are doubtful; see the notes after them.", "structure": {"cell": {"a": 6.858, "b": 6.859, "c": 6.676, "beta": 120.55}, "sites": [["Ba", "2a", 0, 0, 0], ["Ag", "4h", 0, 0.2427, 0.5], ["Sn", "4i", 0.3792, 0, 0.7484]], "relaxed_in": "r²SCAN", "starting_structure": "a calculated one from the Alexandria database"}, "values": {"sites": {"Ba": {"Vzz_1e21_V_per_m2": 2.05, "asymmetry": 0.02, "Vzz_axis": "at 62° to its shortest bond (to Sn)", "isotope": "137Ba", "quadrupole_coupling_size_MHz": 11.7, "highest_NQR_line_MHz": 5.84}, "Ag": {"Vzz_1e21_V_per_m2": -0.94, "asymmetry": 0.19}, "Sn": {"Vzz_1e21_V_per_m2": 9.38, "asymmetry": 0.0}}}, "ground_state": {"method": "r²SCAN", "program": "dft", "energy_above_hull_meV_per_atom": 0, "magnetic_order": "none"}, "notes_on_the_results": {"notes": ["At Ag and Sn, a coarser mesh of k-points may change the gradient by up to a quarter, or by 0.04 × 10²¹ V/m² where it is small."]}, "run_times": {"this_property": ["r²SCAN single point with electric field gradients, 2 runs (5 atoms): 16 s (1,440 k-points) and 26 s (3,087 k-points) on 16 vCPUs (AMD EPYC)."]}}